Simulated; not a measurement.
{"formula": "SrAu4Sn6", "space_group": "I-42m", "property": "Bader charges", "method": {"name": "r²SCAN, with Bader's analysis of the density", "program": "our DFT code", "known_error": "In our tests on over 100 crystals, our DFT code's and VASP's mean charges of an element differed by 0.01 e in the median, and by about 0.3 e at most, in perchlorates, where our DFT code's match a calculation with all the electrons."}, "notes": ["A Bader charge is not an oxidation state: in a salt it's usually smaller, and in an alloy it also counts how the atoms share the space.", "Our own script averages the atoms' charges, and gives any maximum of the density on a bond between two like atoms of a non-metal or metalloid to those atoms.", "Electrons between the atoms, as in an electride, count as an atom's unless the density has a maximum there.", "The values leave out spin–orbit coupling.", "The remaining notes are on the crystal's structure and ground state.", "r²SCAN puts grey tin, the reference for Sn, about 0.1 eV per atom too far below white tin, the metal (against the real difference in Mehl et al., arXiv:2010.07168). So a metal's formation energy can be about 0.1 eV too high for each Sn atom, as our fit to measured intermetallics also finds, with a wide scatter. That changes its energy above the hull only where elemental Sn is a competing phase."], "values": {"mean_charges_e": {"Sr": 1.46, "Au": -0.98, "Sn": 0.41}, "mean_basin_volumes_Å3": {"Sr": 20.1, "Au": 27.7, "Sn": 25.9}}, "structure": {"cell": {"a": 7.604, "c": 9.903}, "sites": [["Sr", "2a", 0, 0, 0], ["Au", "8i", 0.2218, 0.2218, 0.3954], ["Sn", "4c", 0, 0.5, 0], ["Sn", "8i", 0.1438, 0.1438, 0.6659]], "relaxed_in": "r²SCAN", "starting_structure": "a calculated one from the Alexandria database"}, "ground_state": {"method": "r²SCAN", "program": "our DFT code", "energy_above_hull_meV_per_atom": 76, "magnetic_order": "none"}, "run_times": {"this_property": ["Our DFT code, r²SCAN single point with Bader charges (11 atoms, 7×7×7 k-mesh): 47 s on 4 vCPUs (Intel Xeon)."]}}